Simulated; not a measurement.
{"formula": "BaMo2O5(SeO3)2", "space_group": "Cmc2_1", "property": "Seebeck coefficient against doping and temperature", "of": {"carriers": "electrons"}, "method": {"name": "Boltzmann equation at a constant relaxation time, on HSE06's bands with spin–orbit coupling, as our own script fitted them to its levels and r²SCAN's", "program": "The DFT code and BoltzTraP2 26.3.1", "known_error": "In our only tests with gaps over 1 eV in r²SCAN, on three oxides and TiCoSb, whose gaps reach 2.2 eV, it fell short of all 14 measured coefficients, typically by a third."}, "notes": ["BoltzTraP2 interpolated the bands from 40 k-points that symmetry leaves distinct, and misses further points near the edges by about 2 meV.", "Each mass is that of one parabolic band with as many electrons and the same conductivity or Seebeck coefficient.", "The values without an axis are for grains of all orientations side by side.", "While one sign of carrier conducts, the coefficient depends on how the relaxation time changes with energy, and not on its length. The second set of values has scattering in proportion to the density of states, which in doped crystals missed measurements by more, nearly always falling short, and sometimes had the wrong sign.", "The highest power factor is sought among the dopings of 10¹⁷ to 10²¹ per cm³ that give the coefficient the carriers' own sign, and leave the Fermi level within 0.5 eV of the gap.", "Doping only moves the Fermi level in the static crystal's bands, which is crude at 10²¹ per cm³. Phonon drag and polarons are left out, and whether the crystal can be so doped or so heated isn't calculated.", "The remaining notes are on the crystal's structure and ground state.", "The gap in r²SCAN is typically 20 to 30% too narrow, by our tests."], "caution": "Some of these results are doubtful; see the notes after them.", "values": {"net_doping_per_cm3": [1e+18, 1e+19, 1e+20, 1e+21], "seebeck_coefficient_microvolt_per_K": {"300 K": [-625, -427, -234, -67], "600 K": [-700, -501, -304, -110], "900 K": [-730, -532, -333, -132]}, "seebeck_coefficient_with_scattering_by_density_of_states_microvolt_per_K": {"300 K": [-562, -364, -174, -7], "600 K": [-647, -449, -251, -58], "900 K": [-690, -491, -293, -92]}, "seebeck_coefficient_by_axis_microvolt_per_K": {"a": {"300 K": [-625, -427, -234, -67], "600 K": [-700, -502, -304, -110], "900 K": [-731, -532, -334, -133]}, "b": {"300 K": [-620, -422, -229, -63], "600 K": [-696, -497, -300, -107], "900 K": [-728, -529, -330, -129]}, "c": {"300 K": [-628, -430, -237, -71], "600 K": [-702, -503, -306, -111], "900 K": [-730, -532, -333, -130]}}, "conductivity_over_relaxation_time_1e18_per_ohm_m_s": {"300 K": [0.0091, 0.091, 0.87, 5.8], "600 K": [0.0053, 0.052, 0.51, 3.7], "900 K": [0.0033, 0.033, 0.33, 2.6]}, "conductivity_over_relaxation_time_by_axis_1e18_per_ohm_m_s": {"a": {"300 K": [0.017, 0.17, 1.6, 11], "600 K": [0.0098, 0.097, 0.94, 6.9], "900 K": [0.0062, 0.062, 0.6, 4.8]}, "b": {"300 K": [0.0047, 0.047, 0.45, 2.8], "600 K": [0.0026, 0.026, 0.25, 1.8], "900 K": [0.0016, 0.016, 0.16, 1.2]}, "c": {"300 K": [0.0058, 0.057, 0.55, 3.8], "600 K": [0.0034, 0.034, 0.33, 2.4], "900 K": [0.0022, 0.022, 0.21, 1.7]}}, "fermi_level_above_the_conduction_band_bottom_eV": {"300 K": [-0.13, -0.07, 0.0, 0.09], "600 K": [-0.32, -0.2, -0.08, 0.06], "900 K": [-0.54, -0.36, -0.18, 0.01]}, "conductivity_mass_in_electron_masses": {"300 K": [3.1, 3.1, 3.2, 4.9], "600 K": [5.4, 5.4, 5.6, 7.6], "900 K": [8.4, 8.4, 8.7, 11]}, "seebeck_mass_in_electron_masses": {"300 K": [2.8, 2.8, 2.8, 2.3], "600 K": [2.5, 2.5, 2.4, 2.0], "900 K": [2.1, 2.1, 2.1, 1.7]}, "highest_power_factor_over_relaxation_time_1e10_W_per_m_K2_s": {"300 K": 5.3, "600 K": 6.3, "900 K": 5.5}, "doping_at_that_power_factor_per_cm3": {"300 K": 2e+20, "600 K": 4e+20, "900 K": 5e+20}, "seebeck_coefficient_at_that_power_factor_microvolt_per_K": {"300 K": -170, "600 K": -193, "900 K": -200}, "gap_of_these_bands_eV": 3.87}, "structure": {"cell": {"a": 15.847, "b": 7.99, "c": 7.847}, "sites": [["Ba", "4a", 0, 0.2281, 0], ["Mo", "8b", 0.1082, 0.2661, 0.4886], ["Se", "8b", 0.2087, 0.0849, 0.1384], ["O", "4a", 0, 0.184, 0.4106], ["O", "8b", 0.0897, 0.2422, 0.7026], ["O", "8b", 0.0915, 0.4757, 0.4582], ["O", "8b", 0.1409, 0.2263, 0.2258], ["O", "8b", 0.1424, 0.0066, 0.9886], ["O", "8b", 0.2354, 0.2784, 0.5095]], "relaxed_in": "r²SCAN", "starting_structure": "a calculated one from the Materials Project"}, "ground_state": {"method": "r²SCAN", "program": "dft", "energy_above_hull_meV_per_atom": 0, "magnetic_order": "none"}, "notes_on_the_results": {"notes": ["The bands are r²SCAN's, corrected by a fit to HSE06's own levels at 44 k-points. Near the edges the fit misses a point that is left out of it by about 8 meV, on average.", "The bands have a gap of 3.87 eV, against a gap of 2.81 eV in r²SCAN with spin–orbit coupling.", "Within 0.3 eV of their bottom, the conduction bands have minima at the zone-boundary point k = (1, 0, 0) (one valley) and at the zone-boundary point k = (1, 0, 0.5) (one valley, 0.12 eV higher). Here k is in the reciprocal axes of the conventional cell. Near the valence band's top the fit misses one of HSE06's own levels by 28 meV. Valleys with a barrier of under 15 meV between them count as one."]}, "run_times": {"this_property": ["r²SCAN+SOC single point with band energies, 4 runs (32 atoms, 16 k-points): from 27 s (bands at 5 k-points) to 85 s (bands at 47 k-points) on 16 vCPUs, summing to 3.6 min.", "Gaussian-process model of a hybrid's correction to the bands, 4 runs: 1 to 2 s each on 4 vCPUs, summing to 7 s.", "HSE06+SOC single point with band energies, 6 runs (32 atoms, 3×3×3 k-mesh, bands at 6 k-points, light settings): 7.5 to 12 min each on 16 vCPUs, summing to 62 min.", "BoltzTraP2, band interpolation and Boltzmann transport (32 atoms, 50 bands, 40 irreducible k-points): 5 s on 4 vCPUs (AMD EPYC).", "BoltzTraP2, band interpolation and search for valleys (32 atoms, 50 bands, 40 irreducible k-points): 2 s on 4 vCPUs (AMD EPYC).", "Together these used 18 vCPU-hours."]}}